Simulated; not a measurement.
{"formula": "RhPd3As2", "space_group": "Ibam", "property": "plasma frequency and Fermi velocity", "method": {"name": "r²SCAN", "program": "The DFT code and BoltzTraP2 26.3.1", "known_error": "In our tests on 28 metals, its plasma frequencies missed the measured ones by 13% in the median and were mostly too high, most of all in the magnets Fe and FeSn, at 1.7 and 2.6 times the measured."}, "notes": ["BoltzTraP2 interpolated the bands from 1268 irreducible k-points. The sums over the Fermi surface are at 300 K, without spin–orbit coupling. The plasma frequency is Drude's, unscreened. All electrons are taken to have one mean free path λ, which isn't calculated. Correlations that make electrons heavier are left out."], "values": {"plasma_frequency_eV": 3.8, "rms_fermi_velocity_1e5_m_per_s": 4.74, "resistivity_times_mean_free_path_1e-16_ohm_m2": 17.6, "lowest_plasma_frequency_eV": 2.75, "highest_plasma_frequency_eV": 4.35, "resistivity_times_mean_free_path_along_best_axis_1e-16_ohm_m2": 14.1, "resistivity_times_mean_free_path_along_worst_axis_1e-16_ohm_m2": 28.5}, "structure": {"cell": {"a": 5.546, "b": 12.351, "c": 5.551}, "sites": [["Rh", "4a", 0, 0, 0.25], ["Pd", "4b", 0.5, 0, 0.25], ["Pd", "8j", 0.2431, 0.1815, 0], ["As", "8j", 0.2331, 0.8753, 0]], "relaxed_in": "r²SCAN", "starting_structure": "a calculated one from the Alexandria database"}, "ground_state": {"method": "r²SCAN", "program": "dft", "energy_above_hull_meV_per_atom": 46, "magnetic_order": "none"}, "notes_on_the_results": {"notes": ["The plasma frequency is 4.35 eV along a, 4.09 along c and 2.75 along b, with a root mean square of 3.80. On their own k-mesh, these sums have 0.39 states per eV and atom at the Fermi level.", "The resistivity times λ is 14.1 × 10⁻¹⁶ Ω m² along a, 15.5 along c and 28.5 along b, with a harmonic mean of 17.6."]}, "run_times": {"this_property": ["r²SCAN single point with band energies, 8 runs (12 atoms, 245 k-points): from 10 s (bands at 195 k-points) to 49 s (bands at 503 k-points) on 16 vCPUs, summing to 3.3 min.", "BoltzTraP2, band interpolation and Boltzmann transport, 4 runs (12 atoms): from 4 s (6 bands, 77 irreducible k-points) to 10 s (7 bands, 1,268 irreducible k-points) on 4 vCPUs (Intel Xeon), summing to 23 s.", "Together these used 54 vCPU-minutes."]}}